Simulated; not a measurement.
{"formula": "CsCoRhSe3", "space_group": "P2_1/m", "property": "magnetic ground state among collinear orders", "method": {"name": "r²SCAN+rVV10", "program": "dft", "known_error": "On insulators without a U in our tests, it told rightly whether a magnet has a net moment or is an antiferromagnet in 124 of 135, missed measured ordered moments by 0.4 μB on average, and gave an order to 9 of 22 that really have none. Its competing phases and elements may have used any of our builds. Put on one zero, their energies agreed within 0.13 meV per atom in nine of ten, but about one magnetic run in fifty ended in another state."}, "notes": ["The moments are spins alone, and a site's is that within a sphere whose radius is about 0.4 of its atom's shortest bond.", "A label such as Se2 counts that element's sites, in the structure's order.", "r²SCAN's large moments can open a gap in a chalcogenide or pnictide of Fe, Co or Ni that is really a metal, as FeSe is, though a real gap may also be over twice as wide."], "caution": "Some of these results are doubtful; see the notes after them.", "structure": {"cell": {"a": 8.839, "b": 3.797, "c": 9.817, "beta": 115.37}, "sites": [["Cs", "2e", 0.017, 0.25, 0.2633], ["Co", "2e", 0.5186, 0.25, 0.6016], ["Rh", "2e", 0.4773, 0.25, 0.1526], ["Se", "2e", 0.3542, 0.25, 0.8749], ["Se", "2e", 0.6643, 0.25, 0.4384], ["Se", "2e", 0.7208, 0.25, 0.854]], "relaxed_in": "r²SCAN+rVV10", "starting_structure": "a calculated one from the Alexandria database"}, "values": {"magnetic_order": "antiferromagnetic", "kind_of_order_is_decided_in_this_method": true, "net_moment_μB_per_formula_unit": 0.0, "site_moments_μB": {"Co": [2.16, -2.16], "Se2": [0.04, -0.04], "Se3": [0.09, -0.09]}, "list_of_orders": [{"order": "the ground state's order (spins opposed in half of the Co–Co pairs at 2.62 Å, half at 8.23 Å and half at 8.79 Å)", "energy_meV_per_magnetic_atom": -46}, {"order": "spins opposed in none of the Co–Co pairs at 2.62 Å, all at 8.23 Å and none at 8.79 Å", "energy_meV_per_magnetic_atom": -0.1}, {"order": "parallel spins", "energy_meV_per_magnetic_atom": 0}, {"order": "spins opposed in none of the Co–Co pairs at 2.62 Å, none at 8.23 Å and all at 8.79 Å", "energy_meV_per_magnetic_atom": 0.2}, {"order": "spins opposed in all of the Co–Co pairs at 2.62 Å, none at 8.23 Å and all at 8.79 Å", "energy_meV_per_magnetic_atom": 3.7}]}, "ground_state": {"method": "r²SCAN+rVV10", "program": "dft", "energy_above_hull_meV_per_atom": 12}, "notes_on_the_results": {"notes": ["By their coarse meshes of k-points, the list's energies can be several meV off.", "Spins are opposed in half of the Co–Co pairs at 2.67 Å and in all at 3.80 Å. The spins form alternating (012) layers, 2.9 Å apart.", "This is the lowest state found from ten collinear starts. The list's distances and energies, per Co, are from rougher runs with fewer k-points, on the structure relaxed from parallel spins. With the two compared states relaxed and with the full k-points, this state lies 69 meV per Co below parallel spins. The list leaves out further states, from +0.3 up. In the list, the states at −0.1, 0 and +0.2 are metals.", "In its magnetic order, a distortion strains the crystal by up to 0.8% and shifts atoms by up to 0.08 Å, which is averaged out in the structure that is given."]}}